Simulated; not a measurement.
{"formula": "MnSbSe2Br", "space_group": "Pnma", "property": "Mössbauer parameters", "of": {"nucleus": "121Sb"}, "method": {"name": "r²SCAN+rVV10", "program": "dft", "known_error": "In our tests its isomer shifts missed 16 measured ones by 0.5 mm/s on average, and its quadrupole couplings missed 83 measured ones of various elements, three of them Sb's, by 10% in the median."}, "notes": ["The parameters are for atoms at rest. Velocities are for the γ ray of 37.13 keV. The coupling is eQVzz, for the ground level's tabulated quadrupole moment Q of −543 mb (Stone, IAEA, INDC(NDS)-0833, 2021).", "The hyperfine field rests on the calculated magnetic order, leaves out its orbital and dipolar parts, and isn't given as a value. At Sb in Pd₂MnSb it was 15% too large (Phys. Rev. C 13, OSTI 7362589).", "The isomer shift is against InSb, from the density at the nucleus by a straight line that is fitted to the measured shifts of 16 sites. In our tests that line put InSb itself at +0.47 mm/s, and not at zero. How well it ranks similar crystals hasn't been tested.", "Spin–orbit coupling is left out, which can move the gradients at and beside Sb. In our tests it moved some heavy elements' by next to nothing, and Bi's in Bi₂Se₃ by over half.", "The gradients are those of the magnetic state, whose order, uneven filling of the orbitals or slight distortion can give a site a gradient or an asymmetry that the structure's symmetry forbids.", "The remaining notes are on the crystal's structure and ground state.", "Without a U, the gap in r²SCAN+rVV10 of a compound with moments on an open d shell can be several times too narrow.", "r²SCAN+rVV10 can choose the wrong magnetic order, or give one to a crystal that really has none."], "values": {"sites": {"Sb": {"isomer_shift_mm_per_s": -6.11, "quadrupole_coupling_mm_per_s": 7.7, "Vzz_1e21_V_per_m2": -17.6, "asymmetry": 0.06, "Vzz_axis": "at 23° to its shortest bond (to Se)", "contact_hyperfine_field_T": null}}}, "structure": {"cell": {"a": 9.896, "b": 3.964, "c": 12.817}, "sites": [["Mn", "4c", 0.0032, 0.25, 0.2359], ["Sb", "4c", 0.3124, 0.25, 0.9621], ["Se", "4c", 0.0558, 0.25, 0.6168], ["Se", "4c", 0.2463, 0.25, 0.3219], ["Br", "4c", 0.4338, 0.25, 0.6108]], "relaxed_in": "r²SCAN+rVV10", "starting_structure": "a measured one from the Crystallography Open Database"}, "ground_state": {"method": "r²SCAN+rVV10", "program": "dft", "energy_above_hull_meV_per_atom": 0, "magnetic_order": "antiferromagnetic"}, "notes_on_the_results": {"notes": ["At Sb the calculation gives a contact hyperfine field of size 1.2 T.", "By Löwdin's projections, Sb's valence shell holds 1.89 s and 2.46 p electrons, of which the p orbital along the axis of Vzz holds 0.90 electrons, and the two across it 0.78 each on average. These counts move charge from anions to cations, so they compare only between sites with like neighbours, and to about 0.03 electron. In our tests an imbalance of under 0.2 electron followed the gradient poorly. In a few test crystals an s electron was worth about −19 mm/s of shift, and a p electron +1."]}, "run_times": {"this_property": ["r²SCAN+rVV10 single point with electric field gradients (40 atoms, 54 k-points, spin-polarised): 2.1 min on 16 vCPUs (AMD EPYC).", "r²SCAN+rVV10 single point (40 atoms, 54 k-points, spin-polarised): 2.7 min on 16 vCPUs (AMD EPYC).", "Together these used 76 vCPU-minutes."]}}